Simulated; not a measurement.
{"step": "SiClOC(CH3)(CHC(CH3)(O))* → acac* + SiCl*", "abbreviations": {"acac": "acetylacetonate, C5H7O2"}, "face": "ScSi(010)", "about": "Part of a network of reactions for the thermal atomic layer deposition of ScSi on itself. The slab was cut from the crystal at rev-vdW-DF2's lattice (a = 3.975, b = 9.870, c = 3.658 Å), and is 7.6 Å thick, with its lowest 50% of atoms held and Sc and Si outermost. In rev-vdW-DF2 it had the lowest surface energy of 26 endings of 9 low-index faces that aren't polar, each in its smallest cell, at chemical potentials midway between those of the film's equilibria with its two neighbouring solids. In rev-vdW-DF2's tests of this slab with Cl, CO and an adatom, a finer k-mesh than the energies' moved an energy of adsorption by up to 0.01 eV (0.6%), a wider cell (where the site was the same) by 0.007 eV (0.3%), and more held layers by 0.02 eV (1.1%), where the percentages are of those energies' mean size. Its low work function can bring the program's warning of density in the vacuum, but 7.5 Å more vacuum moved the energies of HN(CH₃)₂, CH₃ and Br by at most 0.001 eV (0.1% of their binding).", "method": "Plane-wave PAW DFT in our DFT code. rev-vdW-DF2 made the structures and vibrations, from starts that learned potentials proposed, and r²SCAN+rVV10, optB88-vdW and RPBE are single points on those structures. optB88-vdW is close kin to rev-vdW-DF2, so their agreement shows little, and RPBE has no dispersion, so it binds large fragments too weakly. A star marks what is adsorbed. Each fragment is alone in its cell on a clean face, where a film that grows is crowded and rough. Energies are electronic, with no zero-point energy unless they say so. The slab is Sc32Si32, with its lowest 32 atoms held, in a cell of 1.16 nm² by 25 Å, with a dipole correction. Its k-mesh is 2×2 shifted for structures and 3×3 for energies, which are extrapolated from a Gaussian smearing of 0.2 eV. Each energy had a search for lower electronic states. rev-vdW-DF2's also tested for a magnet, and the other methods have spin only where it found one. Wavenumbers are with the slab held still, so by the reduced mass the stretch of a bond to one of its atoms is too low, by up to about half where that atom is much the lighter. Reactants and products are each at their lowest found, and apart, from runs that aren't among those timed here. Atoms count as bonded within 1.22 times the sum of their covalent radii plus 0.1 Å, and hollows of different stacking aren't told apart.", "search": "The learned potential PET-MAD began 36 scans and 80 guesses with the bonds half made, and refined the lowest, which it also tried at 24 other places. Another learned potential climbed from 32 copies of the lowest tops. DFT tried 2 of the lowest paths, and a lower one may exist. Moves between sites and conformers are taken to be faster than the step. One calculator jumped between all these structures, which is the likely cause of any warning on its trajectory's energy.", "known_errors": ["Against 15 barriers of small molecules on Ru, Rh, Ir and NiAl, derived from measurements (three are those of functionals that match molecular beams, one of them RPBE), the mean absolute error was 0.41 eV (46% of the mean size) in rev-vdW-DF2, 0.50 (55%) in r²SCAN+rVV10, 0.35 (39%) in optB88-vdW and 0.16 (18%) in RPBE. On average rev-vdW-DF2 put the 7 from the gas 0.56 eV (77%) too low, the 5 splittings on the surface 0.29 eV (31%) too low and the 3 recombinations 0.28 eV (22%) too high. In rev-vdW-DF2, 29 differences between them of over 0.2 eV (0.87 on average) were 58% off, and 86% had the right sign. So rev-vdW-DF2 missed our pass mark (0.2 eV and 25%, with differences under 50% off and 85% right in sign). RPBE met it. Trends between faces are barely tested. No measured case had a halogen, a precursor or a large ligand, or was on Mo or a silicide.", "A random 162 steps were searched again on PET-MAD alone, about three times as hard and from another seed. In rev-vdW-DF2 its top was over 0.1 eV lower (about 14% of a typical barrier) in 24, and that much higher in 11. Only 10 of the lower ones were converged saddles that lead to the products, and those were at most 0.5 eV lower.", "As a test of the program alone, VASP made r²SCAN+rVV10 single points on the same structures for 1099 steps of smaller fragments without spin. Its barriers differed from our DFT code's by a mean 0.004 eV (0.6% of their mean size), and by at most 0.03."], "outcome": "On the lowest proposed path DFT couldn't converge this step's saddle, so the barrier is only an estimate, which may be too high or too low. The top is no stationary point: DFT relaxed it with its reacting coordinates held where PET-MAD's path was highest, and with springs on any other bond within the adsorbate that was about to part. ", "reaction_energy_eV": {"rev-vdW-DF2": -0.53, "r²SCAN+rVV10": -0.56, "optB88-vdW": -0.54, "RPBE": -0.79, "range": "0.26 eV, 43% of their mean size (0.03 eV without RPBE)", "signs": "agree"}, "in_rev-vdW-DF2": {"apart": {"SiClOC(CH3)(CHC(CH3)(O))*": "C to 1 Sc (×3); O to 1 Sc (×2); C to 2 Sc; Si to 3 Sc and 1 Si; Cl to 1 Sc", "acac*": "O to 1 Sc (×2); C to 1 Sc (×2)", "SiCl*": "Si to 2 Sc and 1 Si; Cl to 2 Sc"}, "at_the_top": {"bonds_to_the_slab_Å": {"C5–Sc(s)": [2.81], "O6–Sc(s)": [2.02], "C7–Sc(s)": [2.44], "C9–Sc(s)": [2.44, 2.71], "C10–Sc(s)": [2.82], "O14–Sc(s)": [2.41], "Si15–Si(s)": [2.5], "Si15–Sc(s)": [2.6, 3.14, 3.24], "Cl16–Sc(s)": [2.6]}, "own_bonds_Å": {"C1–C5": 1.5, "C5–O6": 1.32, "C5–C7": 1.39, "C7–C9": 1.47, "C9–C10": 1.52, "C9–O14": 1.46, "O14–Si15": 1.71, "Si15–Cl16": 2.32}, "bader_charge_e": -1.89, "bader_charges_e": {"C1": 0.02, "C5": 0.6, "O6": -1.22, "C7": -0.22, "C9": 0.1, "C10": -0.01, "O14": -1.35, "Si15": 0.87, "Cl16": -0.75}, "work_function_eV": {"clean": 2.93, "with_it": 3.48}, "d_band_centre_of_the_bonded_atoms_when_clean_eV": 1.38, "largest_move_of_a_slab_atom_Å": 0.37, "structure_Å": "C1 0.00 0.00 3.33; H2 -0.51 -0.93 3.61; H3 0.34 0.52 4.24; H4 0.90 -0.23 2.74; C5 -0.91 0.92 2.55; O6 -0.32 1.98 2.02; C7 -2.28 0.68 2.50; H8 -2.62 -0.23 3.00; C9 -3.33 1.58 2.01; C10 -3.24 3.00 2.55; H11 -3.94 3.73 2.07; H12 -2.21 3.39 2.43; H13 -3.50 3.02 3.63; O14 -4.69 1.15 2.30; Si15 -5.59 -0.19 1.77; Cl16 -4.51 -2.06 2.62; Sc(s) -2.09 0.07 0.14; Sc(s) 0.36 2.58 0.22; Sc(s) -4.80 2.45 0.28; Si(s) -4.75 -0.13 -0.58; Sc(s) -7.51 -0.13 0.00; Sc(s) -4.53 -2.77 0.13"}}, "notes": ["Another path has a saddle in rev-vdW-DF2, at +0.91 eV from this top.", "Past the top further bonds part, to give acac* + Cl* + Si*, so the path doesn't end at the equation's products, and any backward rate follows only from detailed balance."], "run_times": ["a search for a fragment's poses with the learned potential PET-MAD (80 atoms): 809 s on 16 vCPUs (AMD EPYC).", "a search for a step's saddles with the learned potential PET-MAD (80 atoms): 3,547 s on 16 vCPUs (AMD EPYC).", "rev-vdW-DF2 search for a saddle and its ends in our DFT code, with the learned potential PET-MAD choosing the steps, 2 runs (80 atoms): 435 to 2,356 s each on 16 vCPUs (AMD EPYC).", "rev-vdW-DF2 relaxation of a slab in our DFT code (64 atoms): 66 s on 16 vCPUs (Intel Xeon).", "rev-vdW-DF2 single point on a slab in our DFT code, with a search for lower electronic states, 3 runs (64 to 80 atoms): 26 to 366 s each on 16 vCPUs (AMD EPYC, Intel Xeon).", "r²SCAN+rVV10 single point on a slab in our DFT code, with a search for lower electronic states, 2 runs (64 to 80 atoms): 99 to 170 s each on 16 vCPUs (AMD EPYC).", "optB88-vdW single point on a slab in our DFT code, with a search for lower electronic states, 2 runs (64 to 80 atoms): 34 to 140 s each on 16 vCPUs (AMD EPYC, Intel Xeon).", "RPBE single point on a slab in our DFT code, with a search for lower electronic states, 2 runs (64 to 80 atoms): 48 to 57 s each on 16 vCPUs (AMD EPYC, Intel Xeon).", "searches for saddles and their ends with a learned potential, and not DFT (80 atoms): 36 s on one shared H100.", "rev-vdW-DF2 force constants of an adsorbate by finite differences in our DFT code, 3 runs (80 atoms): 559 to 3,345 s each on 16 vCPUs (AMD EPYC, Intel Xeon)."]}